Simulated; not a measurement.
{"formula": "Au5Sn2Ge2", "space_group": "C2/m", "property": "orbital make-up of the electronic states", "method": {"name": "r²SCAN, with Löwdin's projections of the states", "program": "our DFT code", "known_error": "In our tests on 61 crystals, our DFT code and VASP agreed within 0.05 eV on a centre and 1 point on a share nine times in ten, but another choice of orbitals often changes a share by 10 to 60% of itself, and typically moves a centre by 0.1 eV, or by 0.3 for an early metal's d and 0.7 for a metal's p."}, "notes": ["Our DFT code projects the states on free atoms' orbitals, made orthogonal by Löwdin's method, and our own script averages over energy, so counts and shares are approximate.", "A shell's centre is the mean energy of the middle 80% of its filled states, over all its element's atoms, and its marks are the means around their 10% and 90% points. Its count includes its share of the bonds, so a formally empty shell has one too.", "Energies are from the Fermi level, and states are counted down to −12 eV, or −17 for Sn 5s, Sn 5p, Ge 4s and Ge 4p. A shell may have gaps between its marks, so its centre is a mean and needn't be a level. Weight in a distant band can pull a mark far out, and the centre too.", "Densities of states are of both spins, and are converged to about 5%, except beside narrow peaks and in dips. Those at the Fermi level are averaged over about 0.1 eV, so beside a steep edge they take in its tail.", "The rest of the states lies in shells that aren't named, such as most elements' outer s, or in no orbital, as between the atoms. Most metals' empty p shells aren't projected on, so their neighbours' counts and shares take in part of that weight.", "These states are calculated without spin–orbit coupling, which would split Au 5d and Sn 5p."], "values": {"filled_shells": {"Au 5d": {"electrons_per_atom": 9.6, "centre_eV": -4.97, "lower_mark_eV": -6.5, "upper_mark_eV": -3.3}, "Sn 5s": {"electrons_per_atom": 1.7, "centre_eV": -6.97, "lower_mark_eV": -9.8, "upper_mark_eV": -1.6}, "Sn 5p": {"electrons_per_atom": 2.5, "centre_eV": -3.69, "lower_mark_eV": -7.5, "upper_mark_eV": -0.6}, "Ge 4s": {"electrons_per_atom": 1.7, "centre_eV": -8.53, "lower_mark_eV": -10.9, "upper_mark_eV": -1.9}, "Ge 4p": {"electrons_per_atom": 2.8, "centre_eV": -3.85, "lower_mark_eV": -7.2, "upper_mark_eV": -0.7}}, "states_at_the_fermi_level_per_eV_per_atom": 0.32, "mean_states_per_eV_per_atom_in_ranges_from_the_fermi_level": {"−1.5 to 0 eV": 0.36, "−0.3 to 0 eV": 0.3, "0 to 0.3 eV": 0.33, "0 to 1.5 eV": 0.34}, "shares_at_the_fermi_level_percent": {"Sn 5p": 35, "Ge 4p": 26, "Au 5d": 14, "Sn 5s": 5, "Ge 4s": 3, "the rest": 18}, "states_at_the_fermi_level_per_eV_per_atom_of_its_element": {"Au 5d": 0.078, "Sn 5s": 0.066, "Sn 5p": 0.5, "Ge 4s": 0.045, "Ge 4p": 0.37}}, "structure": {"cell": {"a": 13.233, "b": 4.452, "c": 8.568, "beta": 128.79}, "sites": [["Au", "2a", 0, 0, 0], ["Au", "4i", 0.1204, 0, 0.702], ["Au", "4i", 0.3593, 0, 0.7403], ["Sn", "4i", 0.3697, 0, 0.0887], ["Ge", "4i", 0.1215, 0, 0.3988]], "relaxed_in": "r²SCAN", "starting_structure": "a calculated one from the Alexandria database"}, "ground_state": {"method": "r²SCAN", "program": "our DFT code", "energy_above_hull_meV_per_atom": 86, "magnetic_order": "none"}, "notes_on_the_results": {"notes": ["Within 1.5 eV of the Fermi level the density of states, per eV and atom and averaged over about 0.1 eV, is highest (0.43) at −1.45 eV. Within 1.5 eV of the Fermi level it is lowest (0.30) at −0.20 eV."]}, "run_times": {"this_property": ["Our DFT code, r²SCAN single point with density of states (9 atoms, 9×9×9 k-mesh, 17×17×17 k-mesh for the density of states): 95 s on 16 vCPUs (AMD EPYC)."]}}